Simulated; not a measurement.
{"formula": "MgTiO3", "space_group": "R-3", "property": "electric field gradients and quadrupole couplings", "method": {"name": "r²SCAN", "program": "dft", "known_error": "In our tests on 74 crystals, 83 quadrupole couplings of various elements lay typically 10% from the measured ones, and within 25% four times in five, though small ones can be far off."}, "notes": ["The gradients are for atoms at rest. Vzz is the tensor's principal value of largest size. A coupling is the size of eQVzz/h, for the isotope's tabulated quadrupole moment Q (Stone, IAEA, INDC(NDS)-0833, 2021).", "The remaining notes are on the crystal's structure and ground state.", "In a wide-gap oxide of Ti, V, Nb, Ta, Mo or W, the gap in r²SCAN is typically 0 to 15% below the measured edge of absorption, by our tests."], "values": {"sites": {"Mg": {"Vzz_1e21_V_per_m2": 0.34, "asymmetry": 0.0, "isotope": "25Mg", "quadrupole_coupling_size_MHz": 1.65, "highest_NQR_line_MHz": 0.495}, "Ti": {"Vzz_1e21_V_per_m2": 2.98, "asymmetry": 0.0, "Vzz_axis": "along c", "isotope": "49Ti", "quadrupole_coupling_size_MHz": 17.8, "highest_NQR_line_MHz": 3.82}, "O": {"Vzz_1e21_V_per_m2": -1.89, "asymmetry": 0.68, "isotope": "17O", "quadrupole_coupling_size_MHz": 1.17, "highest_NQR_line_MHz": 0.326}}}, "structure": {"cell": {"a": 5.054, "c": 13.879}, "sites": [["Mg", "6c", 0, 0, 0.1454], ["Ti", "6c", 0, 0, 0.356], ["O", "18f", 0.0177, 0.3717, 0.92]], "relaxed_in": "r²SCAN", "starting_structure": "a measured one from the Crystallography Open Database"}, "ground_state": {"method": "r²SCAN", "program": "dft", "energy_above_hull_meV_per_atom": 0, "magnetic_order": "none"}, "run_times": {"this_property": ["r²SCAN single point with electric field gradients (10 atoms, 432 k-points): 16 s on 4 vCPUs (Intel Xeon)."]}}